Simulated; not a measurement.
{"formula": "NaAcS2", "space_group": "I4_1/amd", "property": "relaxed structure and formation energy", "method": {"name": "r²SCAN+rVV10", "program": "dft", "known_error": "On compounds with a large volume per atom in our tests, it missed measured formation enthalpies by 0.06 eV per atom and volumes by 1.7% on average."}, "notes": ["A learned potential took the relaxation's first steps, and DFT finished it. No distortion of lower symmetry was looked for, except any that an order of spins or orbitals brings, so the crystal may be unstable against one.", "The values with spin–orbit coupling rest on a further run, with no atom moved. All the others leave it out.", "The hull is built from a list of measured and predicted phases of these elements, in the same method. Most of those were relaxed by a learned potential and then loosely by DFT, which in a few left the potential's cell as it was.", "The formation energy is relative to bcc Na, fcc Ac and orthorhombic S₈.", "Actinium has no stable isotope, so this crystal is radioactive.", "The gap in r²SCAN+rVV10 is typically 20 to 30% too narrow, by our tests."], "structure": {"origin_choice": 2, "cell": {"a": 5.947, "c": 12.325}, "sites": [["Na", "4a", 0, 0.75, 0.125], ["Ac", "4b", 0, 0.25, 0.375], ["S", "8e", 0, 0.25, 0.133]], "relaxed_in": "r²SCAN+rVV10", "before_relaxation": {"source": "a calculated one, made by putting other elements into a structure from the Materials Project or the Crystallography Open Database and relaxing it with the learned potential PET-OMat", "space_group": "I4_1/amd", "origin_choice": 2, "cell": {"a": 5.956, "c": 12.619}, "sites": [["Na", "4a", 0, 0.75, 0.125], ["Ac", "4b", 0, 0.25, 0.375], ["S", "8e", 0, 0.25, 0.1381]]}}, "values": {"formation_energy_eV_per_atom": -2.111, "energy_above_hull_meV_per_atom": 0, "cohesive_energy_eV_per_atom": 4.89, "band_gap_eV": 2.99, "gap_is_direct": false, "least_direct_gap_eV": 3.12, "density_g_per_cm3": 4.79, "volume_Å3_per_atom": 27.24, "magnetic_order": "none", "formation_energy_with_spin_orbit_eV_per_atom": -2.108, "band_gap_with_spin_orbit_eV": 2.95, "least_direct_gap_with_spin_orbit_eV": 2.98, "dimensions_of_bonding": 3, "is_polar": false, "nearest_neighbours_Å": {"Ac–S": 2.98, "Na–S": 2.98}, "neighbours": {"Na": "6 S (4 at 2.98 and 2 at 3.18 Å) [NaS₆ octahedron]", "Ac": "6 S at 2.98 Å [AcS₆ octahedron]", "S": "3 Na (2 at 2.98 and 1 at 3.18 Å) and 3 Ac at 2.98 Å"}, "lowest_mixture_of_other_formulas": [{"formula": "NaAc5S8", "space_group": "I-4", "share_of_atoms": 0.7, "formation_energy_eV_per_atom": -2.453, "structure_is_by_analogy": true}, {"formula": "Na2S", "space_group": "Fm-3m", "share_of_atoms": 0.3, "formation_energy_eV_per_atom": -1.271, "structure_is_from": "the Materials Project"}], "energy_above_that_mixture_meV_per_atom": -12}, "notes_on_the_results": {"notes": ["Through its 6 S, Na shares edges with 4 Na and 8 Ac, and corners with 4 Na (Na–S–Na 176°) and 2 Ac. Through its 6 S, Ac shares edges with 8 Na and 4 Ac, and corners with 2 Na and 4 Ac (Ac–S–Ac 176°).", "Only estimates put some other structures of this formula higher, so one may still be lower. They rest partly on a stored DFT result in the DFT code's r²SCAN, shifted by a fit to the scale of the DFT code's r²SCAN+rVV10, and partly on a structure that a learned potential relaxed, and DFT didn't. The nearest are in space groups R-3m and Fm-3m, and are estimated to lie about 5 and 90 meV per atom higher.", "The relaxed crystal is itself among the listed phases, one built by analogy with a form of NaLaS₂.", "No moments survive from a start with parallel spins.", "The band gap is indirect, from a point near k = (0.48, 0.48, 0) to the zone-boundary point k = (0, 0, 1). The least direct gap lies at the zone-boundary point k = (0, 0, 1). Here k is in the reciprocal axes of the conventional cell."]}, "run_times": {"relaxation_and_ground_state": ["r²SCAN+rVV10 single point, 3 runs (8 atoms): from 12 s (32 k-points) to 19 s (75 k-points, spin-polarised) on 4 vCPUs, summing to 44 s.", "r²SCAN+rVV10 relaxation (8 atoms, 75 k-points, 5 steps): 28 s on 4 vCPUs (AMD EPYC 9R45).", "r²SCAN+rVV10 single point with band energies, 3 runs (8 atoms, 75 k-points): from 9 s (bands at 10 k-points) to 17 s (bands at 24 k-points) on 4 vCPUs, summing to 42 s.", "r²SCAN+rVV10+SOC single point with band energies (8 atoms, 32 k-points, bands at 8 k-points): 42 s on 4 vCPUs (AMD EPYC).", "Together these used 10 vCPU-minutes."]}}